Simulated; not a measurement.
{"formula": "C12H16MoO7P", "space_group": "P-1", "property": "electric field gradients and quadrupole couplings", "method": {"name": "r²SCAN+rVV10", "program": "dft", "known_error": "In our tests on 74 crystals, 83 quadrupole couplings of various elements lay typically 10% from the measured ones, and within 25% four times in five, though small ones can be far off."}, "notes": ["The gradients are for atoms at rest. Vzz is the tensor's principal value of largest size. A coupling is the size of eQVzz/h, for the isotope's tabulated quadrupole moment Q (Stone, IAEA, INDC(NDS)-0833, 2021). A site's number counts its element's sites in the structure's order.", "Our tests had no ²H. Where water or a CH₃, NH₃ or NH₄ group turns, a measured coupling is an average, and can be far smaller.", "The remaining notes are on the crystal's structure and ground state.", "In a crystal of molecules, the gap in r²SCAN+rVV10 was typically 35 to 45% narrower than by G₀W₀ in our tests."], "caution": "Some of these results are doubtful; see the notes after them.", "values": {"sites": {"Mo": {"Vzz_1e21_V_per_m2": -10.3, "asymmetry": 0.72, "isotope": "95Mo", "quadrupole_coupling_size_MHz": 5.5, "highest_NQR_line_MHz": 1.52}, "H1": {"Vzz_1e21_V_per_m2": 2.69, "asymmetry": 0.11, "isotope": "2H", "quadrupole_coupling_size_MHz": 0.186, "highest_NQR_line_MHz": 0.144}, "H2": {"Vzz_1e21_V_per_m2": 2.74, "asymmetry": 0.09, "isotope": "2H", "quadrupole_coupling_size_MHz": 0.189, "highest_NQR_line_MHz": 0.146}, "H3": {"Vzz_1e21_V_per_m2": 2.75, "asymmetry": 0.1, "isotope": "2H", "quadrupole_coupling_size_MHz": 0.19, "highest_NQR_line_MHz": 0.147}, "H4": {"Vzz_1e21_V_per_m2": 2.73, "asymmetry": 0.1, "isotope": "2H", "quadrupole_coupling_size_MHz": 0.189, "highest_NQR_line_MHz": 0.146}, "H5": {"Vzz_1e21_V_per_m2": 2.75, "asymmetry": 0.09, "isotope": "2H", "quadrupole_coupling_size_MHz": 0.19, "highest_NQR_line_MHz": 0.147}, "H6": {"Vzz_1e21_V_per_m2": 2.65, "asymmetry": 0.1, "isotope": "2H", "quadrupole_coupling_size_MHz": 0.183, "highest_NQR_line_MHz": 0.142}, "H7": {"Vzz_1e21_V_per_m2": 2.79, "asymmetry": 0.09, "isotope": "2H", "quadrupole_coupling_size_MHz": 0.193, "highest_NQR_line_MHz": 0.149}, "H8": {"Vzz_1e21_V_per_m2": 2.8, "asymmetry": 0.09, "isotope": "2H", "quadrupole_coupling_size_MHz": 0.193, "highest_NQR_line_MHz": 0.15}, "H9": {"Vzz_1e21_V_per_m2": 2.74, "asymmetry": 0.09, "isotope": "2H", "quadrupole_coupling_size_MHz": 0.189, "highest_NQR_line_MHz": 0.146}, "H10": {"Vzz_1e21_V_per_m2": 2.73, "asymmetry": 0.09, "isotope": "2H", "quadrupole_coupling_size_MHz": 0.189, "highest_NQR_line_MHz": 0.146}, "H11": {"Vzz_1e21_V_per_m2": 2.93, "asymmetry": 0.05, "isotope": "2H", "quadrupole_coupling_size_MHz": 0.202, "highest_NQR_line_MHz": 0.154}, "H12": {"Vzz_1e21_V_per_m2": 2.9, "asymmetry": 0.06, "isotope": "2H", "quadrupole_coupling_size_MHz": 0.2, "highest_NQR_line_MHz": 0.153}, "H13": {"Vzz_1e21_V_per_m2": 2.78, "asymmetry": 0.08, "isotope": "2H", "quadrupole_coupling_size_MHz": 0.192, "highest_NQR_line_MHz": 0.148}, "H14": {"Vzz_1e21_V_per_m2": 2.93, "asymmetry": 0.05, "isotope": "2H", "quadrupole_coupling_size_MHz": 0.202, "highest_NQR_line_MHz": 0.154}, "H15": {"Vzz_1e21_V_per_m2": 2.88, "asymmetry": 0.06, "isotope": "2H", "quadrupole_coupling_size_MHz": 0.199, "highest_NQR_line_MHz": 0.152}, "H16": {"Vzz_1e21_V_per_m2": 2.77, "asymmetry": 0.09, "isotope": "2H", "quadrupole_coupling_size_MHz": 0.192, "highest_NQR_line_MHz": 0.148}, "C1": {"Vzz_1e21_V_per_m2": -5.93, "asymmetry": 0.01}, "C2": {"Vzz_1e21_V_per_m2": -5.86, "asymmetry": 0.04}, "C3": {"Vzz_1e21_V_per_m2": 5.02, "asymmetry": 0.01}, "C4": {"Vzz_1e21_V_per_m2": 5.3, "asymmetry": 0.05}, "C5": {"Vzz_1e21_V_per_m2": 4.76, "asymmetry": 0.01}, "C6": {"Vzz_1e21_V_per_m2": -3.2, "asymmetry": 0.93}, "C7": {"Vzz_1e21_V_per_m2": 1.43, "asymmetry": 0.23}, "C8": {"Vzz_1e21_V_per_m2": 2.78, "asymmetry": 0.26}, "C9": {"Vzz_1e21_V_per_m2": 5.16, "asymmetry": 0.05}, "C10": {"Vzz_1e21_V_per_m2": 2.25, "asymmetry": 0.37}, "C11": {"Vzz_1e21_V_per_m2": 2.54, "asymmetry": 0.37}, "C12": {"Vzz_1e21_V_per_m2": 2.44, "asymmetry": 0.35}, "P": {"Vzz_1e21_V_per_m2": -10.7, "asymmetry": 0.11}, "O1": {"Vzz_1e21_V_per_m2": 16.4, "asymmetry": 0.53, "Vzz_axis": "at 20° to its shortest bond (to C)", "isotope": "17O", "quadrupole_coupling_size_MHz": 10.2, "highest_NQR_line_MHz": 2.91}, "O2": {"Vzz_1e21_V_per_m2": -1.6, "asymmetry": 0.45, "Vzz_axis": "at 85° to its shortest bond (to C)", "isotope": "17O", "quadrupole_coupling_size_MHz": 0.99, "highest_NQR_line_MHz": 0.287}, "O3": {"Vzz_1e21_V_per_m2": -1.8, "asymmetry": 0.17, "Vzz_axis": "at 86° to its shortest bond (to C)", "isotope": "17O", "quadrupole_coupling_size_MHz": 1.11, "highest_NQR_line_MHz": 0.332}, "O4": {"Vzz_1e21_V_per_m2": 15.4, "asymmetry": 0.67, "Vzz_axis": "at 21° to its shortest bond (to C)", "isotope": "17O", "quadrupole_coupling_size_MHz": 9.54, "highest_NQR_line_MHz": 2.66}, "O5": {"Vzz_1e21_V_per_m2": -14.3, "asymmetry": 0.07, "Vzz_axis": "at 89° to its shortest bond (to C)", "isotope": "17O", "quadrupole_coupling_size_MHz": 8.87, "highest_NQR_line_MHz": 2.66}, "O6": {"Vzz_1e21_V_per_m2": 15.7, "asymmetry": 0.49, "Vzz_axis": "at 35° to its shortest bond (to C)", "isotope": "17O", "quadrupole_coupling_size_MHz": 9.74, "highest_NQR_line_MHz": 2.8}, "O7": {"Vzz_1e21_V_per_m2": 16.5, "asymmetry": 0.51, "Vzz_axis": "at 20° to its shortest bond (to C)", "isotope": "17O", "quadrupole_coupling_size_MHz": 10.2, "highest_NQR_line_MHz": 2.93}}}, "structure": {"cell": {"a": 7.873, "b": 10.011, "c": 10.513, "alpha": 105.04, "beta": 111.79, "gamma": 102.48}, "sites": [["Mo", "2i", 0.1728, 0.1209, 0.0028], ["H", "2i", -0.014, 0.4062, 0.8352], ["H", "2i", 0.0328, 0.8467, 0.5201], ["H", "2i", 0.0416, 0.4318, 0.419], ["H", "2i", 0.0859, 0.7124, 0.4057], ["H", "2i", 0.2019, 0.4386, 0.596], ["H", "2i", 0.1985, 0.475, 0.0088], ["H", "2i", 0.1882, 0.5581, 0.8763], ["H", "2i", 0.2627, 0.8914, 0.5195], ["H", "2i", 0.2645, 0.5846, 0.535], ["H", "2i", 0.2669, 0.1614, 0.5456], ["H", "2i", 0.3249, 0.118, 0.3221], ["H", "2i", 0.4118, 0.7991, 0.9607], ["H", "2i", 0.4389, 0.3242, 0.7023], ["H", "2i", 0.471, 0.4283, 0.1234], ["H", "2i", 0.5017, 0.0113, 0.1654], ["H", "2i", 0.5054, 0.1671, 0.6581], ["C", "2i", 0.0645, 0.8304, 0.0569], ["C", "2i", 0.0986, 0.933, 0.8476], ["C", "2i", 0.1075, 0.8291, 0.4518], ["C", "2i", 0.1445, 0.4549, 0.8912], ["C", "2i", 0.193, 0.4664, 0.5009], ["C", "2i", 0.2984, 0.4091, 0.3202], ["C", "2i", 0.3685, 0.3052, 0.2457], ["C", "2i", 0.3795, 0.1691, 0.2596], ["C", "2i", 0.3851, 0.2043, 0.6576], ["C", "2i", 0.4497, 0.3306, 0.1498], ["C", "2i", 0.4699, 0.112, 0.1751], ["C", "2i", 0.4856, 0.7884, 0.8922], ["P", "2i", 0.1686, 0.1896, 0.8054], ["O", "2i", 0.0429, 0.885, 0.3356], ["O", "2i", 0.0762, 0.8243, 0.7584], ["O", "2i", 0.1959, 0.7885, 0.0881], ["O", "2i", 0.2311, 0.3613, 0.8266], ["O", "2i", 0.2576, 0.5079, 0.2835], ["O", "2i", 0.2897, 0.3847, 0.4377], ["O", "2i", 0.3209, 0.147, 0.7511]], "relaxed_in": "r²SCAN+rVV10", "starting_structure": "a measured one from the Crystallography Open Database"}, "ground_state": {"method": "r²SCAN+rVV10", "program": "dft", "energy_above_hull_meV_per_atom": 272, "magnetic_order": "none"}, "notes_on_the_results": {"notes": ["By Löwdin's projections, O1's p orbital along the axis of Vzz holds 1.33 electrons, and the two across it 1.79 each on average; O6's p orbital along the axis of Vzz holds 1.27 electrons, and the two across it 1.71 each on average; O7's p orbital along the axis of Vzz holds 1.33 electrons, and the two across it 1.79 each on average. These counts move charge from anions to cations, so they compare only between sites with like neighbours, and to about 0.03 electron. In our tests such counts followed large changes of a gradient, but not always those of about 10%.", "Where the asymmetry is near 1, Vzz's sign and axis say little.", "The remaining notes are on the crystal's structure and ground state.", "Its volume ends 6% smaller than in the measured structure from which it began. The calculation leaves out thermal and zero-point expansion."]}, "run_times": {"this_property": ["r²SCAN+rVV10 single point with electric field gradients (74 atoms, 60 k-points): 30 s on 16 vCPUs (AMD EPYC).", "r²SCAN+rVV10 single point (74 atoms, 60 k-points): 55 s on 16 vCPUs (Intel Xeon).", "Together these used 23 vCPU-minutes."]}}